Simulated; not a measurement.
{"formula": "K3Fe5(PO4)6", "space_group": "C2/c", "property": "a calculation that gave no result", "of": {"calculation": "magnetocrystalline anisotropy", "settings": {"functional": "r2SCAN", "self-consistent": false}}, "method": {"name": "magnetocrystalline anisotropy, for the crystal as relaxed in r²SCAN+U (U = 2.5 eV on Fe)", "program": "dft"}, "notes": ["The remaining notes are on the crystal's structure and ground state.", "In our tests on oxides, the gap in r²SCAN with a U missed measured ones by 0.5 eV on average, and was about as often too wide as too narrow.", "r²SCAN+U can choose the wrong magnetic order, or give one to a crystal that really has none."], "caution": "The crystal's structure or ground state is in some doubt; see the notes after the results.", "structure": {"cell": {"a": 6.484, "b": 31.124, "c": 10.731, "beta": 90.14}, "sites": [["K", "4e", 0, 0.5596, 0.25], ["K", "8f", 0.1479, 0.1382, 0.5133], ["Fe", "4c", 0.25, 0.25, 0], ["Fe", "4e", 0, 0.307, 0.25], ["Fe", "4e", 0, 0.6895, 0.25], ["Fe", "8f", 0.2468, 0.4501, 0.078], ["P", "4e", 0, 0.2184, 0.25], ["P", "4e", 0, 0.7784, 0.25], ["P", "8f", 0.1463, 0.3511, 0.002], ["P", "8f", 0.2472, 0.4696, 0.3765], ["O", "8f", 0.0043, 0.347, 0.1148], ["O", "8f", 0.013, 0.3529, 0.8826], ["O", "8f", 0.0373, 0.2547, 0.8592], ["O", "8f", 0.0381, 0.2517, 0.1413], ["O", "8f", 0.0552, 0.055, 0.5934], ["O", "8f", 0.0643, 0.4437, 0.4277], ["O", "8f", 0.1881, 0.1941, 0.7246], ["O", "8f", 0.1885, 0.809, 0.7775], ["O", "8f", 0.2066, 0.1874, 0.0024], ["O", "8f", 0.2278, 0.1076, 0.9901], ["O", "8f", 0.2259, 0.4782, 0.2351], ["O", "8f", 0.2489, 0.4848, 0.9336]], "relaxed_in": "r²SCAN+U (U = 2.5 eV on Fe)", "starting_structure": "a measured one from the Crystallography Open Database"}, "ground_state": {"method": "r²SCAN+U", "program": "dft", "energy_above_hull_meV_per_atom": 0, "magnetic_order": "antiferromagnetic"}, "notes_on_the_results": {"notes": ["The anisotropy is not settled, since the spins' response to spin–orbit coupling comes out unstable. An unstable response may be the method's fault, or the calculated collinear order may be no minimum.", "The remaining notes are on the crystal's structure and ground state.", "A non-collinear magnetic order, of which none was calculated, is likely to be lower."]}, "run_times": {"this_calculation": ["r²SCAN single point with force-theorem magnetic anisotropy, stopped by an error, 3 runs (152 atoms, 8 k-points, spin-polarised): 61 to 94 min each on 32 vCPUs (Intel Xeon), summing to 3.8 h."]}}